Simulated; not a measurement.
{"formula": "YZnAl", "space_group": "Ima2", "property": "magnetic ground state among collinear orders", "method": {"name": "r²SCAN", "program": "dft", "known_error": "On metals with no moment on V to Ni or in an f shell in our tests, it told rightly whether a magnet has a net moment or is an antiferromagnet in 4 of 7, gave moments to 7 of 18 that have no magnetic order, and made weak magnets' moments several times too large. Its competing phases and elements may have used any of our builds. Put on one zero, their energies agreed within 0.13 meV per atom in nine of ten, but about one magnetic run in fifty ended in another state."}, "notes": ["The moments are spins alone, and a site's is that within a sphere whose radius is about 0.4 of its atom's shortest bond.", "The polarisation is averaged over about 0.1 eV."], "caution": "Some of these results are doubtful; see the notes after them.", "values": {"magnetic_order": "ferromagnetic", "kind_of_order_is_decided_in_this_method": true, "net_moment_μB_per_formula_unit": 0.27, "magnetisation_T": 0.052, "site_moments_μB": {"Y": 0.1}, "spin_polarisation_at_fermi_level_percent": 22, "list_of_orders": [{"order": "parallel spins", "energy_meV_per_magnetic_atom": 0}, {"order": "no moments", "energy_meV_per_magnetic_atom": 6.2}]}, "structure": {"cell": {"a": 4.481, "b": 7.633, "c": 7.183}, "sites": [["Y", "4b", 0.25, 0.219, 0], ["Zn", "4b", 0.25, 0.581, 0.2003], ["Al", "4b", 0.25, 0.5904, 0.7879]], "relaxed_in": "r²SCAN", "starting_structure": "a calculated one from the Alexandria database"}, "ground_state": {"method": "r²SCAN", "program": "dft", "energy_above_hull_meV_per_atom": 14}, "notes_on_the_results": {"notes": ["By their coarse meshes of k-points, the list's energies can be several meV off.", "The crystal lies 14 meV per atom above another structure of this formula, one built by analogy with a form of HoRhAl, in space group Pnma.", "DFT often gives a metal weak moments that the real one lacks, so this one's may not be real.", "This is the lowest state found from seven collinear starts. The list's distances and energies, per Y, are from rougher runs with fewer k-points, on the structure relaxed from parallel spins. With the two compared states relaxed and with the full k-points, the best other state lies 8.2 meV per Y higher."]}}